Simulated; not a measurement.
{"formula": "MgZrAu2Zn2", "space_group": "P-3m1", "property": "plasma frequency and Fermi velocity", "method": {"name": "r²SCAN", "program": "The DFT code and BoltzTraP2 26.3.1", "known_error": "In our tests on 28 metals, its plasma frequencies missed the measured ones by 13% in the median and were mostly too high, most of all in the magnets Fe and FeSn, at 1.7 and 2.6 times the measured."}, "notes": ["BoltzTraP2 interpolated the bands from 602 irreducible k-points. The sums over the Fermi surface are at 300 K, without spin–orbit coupling. The plasma frequency is Drude's, unscreened. All electrons are taken to have one mean free path λ, which isn't calculated. Correlations that make electrons heavier are left out."], "structure": {"cell": {"a": 4.446, "c": 6.163}, "sites": [["Mg", "1a", 0, 0, 0], ["Zr", "1b", 0, 0, 0.5], ["Au", "2d", "1/3", "2/3", 0.256], ["Zn", "2d", "1/3", "2/3", 0.7568]], "relaxed_in": "r²SCAN", "starting_structure": "a calculated one from the Alexandria database"}, "values": {"plasma_frequency_eV": 5.21, "rms_fermi_velocity_1e5_m_per_s": 6.12, "resistivity_times_mean_free_path_1e-16_ohm_m2": 11.9, "lowest_plasma_frequency_eV": 5.08, "highest_plasma_frequency_eV": 5.45, "resistivity_times_mean_free_path_along_best_axis_1e-16_ohm_m2": 11.1, "resistivity_times_mean_free_path_along_worst_axis_1e-16_ohm_m2": 12.4}, "ground_state": {"method": "r²SCAN", "program": "dft", "energy_above_hull_meV_per_atom": 20, "magnetic_order": "none"}, "notes_on_the_results": {"notes": ["The plasma frequency is 5.08 eV in the ab plane and 5.45 along c, with a root mean square of 5.21. On their own k-mesh, these sums have 0.49 states per eV and atom at the Fermi level.", "The resistivity times λ is 12.4 × 10⁻¹⁶ Ω m² in the ab plane and 11.1 along c, with a harmonic mean of 11.9."]}, "run_times": {"this_property": ["r²SCAN single point with band energies, 2 runs (6 atoms, 525 k-points): 13 s (bands at 98 k-points) and 16 s (bands at 231 k-points) on 4 vCPUs (AMD EPYC).", "r²SCAN single point with band energies, 3 runs (6 atoms, 525 k-points): from 9 s to 10 s (both of those: bands at 320 k-points) on 16 vCPUs (AMD EPYC), summing to 29 s.", "BoltzTraP2, band interpolation and Boltzmann transport, 3 runs (6 atoms, 6 bands): from 10 s (602 irreducible k-points) to 13 s (98 irreducible k-points) on 4 vCPUs (AMD EPYC), summing to 34 s.", "Together these used 12 vCPU-minutes."]}}